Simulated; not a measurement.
{"step": "N2* → 2 N*", "face": "CoAl(110)", "about": "Part of a network of reactions for the thermal atomic layer deposition of CoAl on itself. The slab was cut from the crystal at rev-vdW-DF2's lattice (a = 2.839 Å), and is 6.2 Å thick, with its lowest 50% of atoms held and Al and Co outermost. It's the face that NiAl and RhAl have lowest in rev-vdW-DF2, and its surface energy is 5% above that of CoAl's own lowest, (210), at the middle of the film's range of chemical potentials. In rev-vdW-DF2's tests of this slab with Cl, CO and an adatom, a finer k-mesh than the energies' moved an energy of adsorption by up to 0.02 eV (0.8%), a wider cell (where the site was the same) by 0.006 eV (0.3%), and more held layers by 0.04 eV (1.9%), where the percentages are of those energies' mean size. The clean slab has no moment in rev-vdW-DF2, but r²SCAN+rVV10 has a magnetic state that is 41 meV an atom lower, which isn't used.", "method": "Plane-wave PAW DFT in our DFT code. rev-vdW-DF2 made the structures and vibrations, from starts that learned potentials proposed, and r²SCAN+rVV10, optB88-vdW and RPBE are single points on those structures. optB88-vdW is close kin to rev-vdW-DF2, so their agreement shows little, and RPBE has no dispersion, so it binds large fragments too weakly. A star marks what is adsorbed. Each fragment is alone in its cell on a clean face, where a film that grows is crowded and rough. Energies are electronic, with no zero-point energy unless they say so. The slab is Al32Co32, with its lowest 32 atoms held, in a cell of 0.91 nm² by 22.5 Å, with a dipole correction. Its k-mesh is 2×2 shifted for structures and 3×3 shifted for energies, which are extrapolated from a Gaussian smearing of 0.2 eV. Each energy had a search for lower electronic states. rev-vdW-DF2's also tested for a magnet, and the other methods have spin only where it found one. Wavenumbers are with the slab held still, so by the reduced mass the stretch of a bond to one of its atoms is too low, by up to about half where that atom is much the lighter. Reactants and products are each at their lowest found, and apart, from runs that aren't among those timed here. Free molecules and solids were relaxed in rev-vdW-DF2 too, in cells and meshes of their own, and each method has one cutoff for them and the slab. Atoms count as bonded within 1.22 times the sum of their covalent radii plus 0.1 Å, and hollows of different stacking aren't told apart.", "search": "The learned potential PET-MAD began 18 scans and 40 guesses with the bonds half made, and refined the lowest, which it also tried at 24 other places. Another learned potential climbed from 32 copies of the lowest tops. DFT tried 3 of the lowest paths, and a lower one may exist. Moves between sites and conformers are taken to be faster than the step. One calculator jumped between all these structures, which is the likely cause of any warning on its trajectory's energy.", "known_errors": ["Against 15 barriers of small molecules on Ru, Rh, Ir and NiAl, derived from measurements (three are those of functionals that match molecular beams, one of them RPBE), the mean absolute error was 0.41 eV (46% of the mean size) in rev-vdW-DF2, 0.50 (55%) in r²SCAN+rVV10, 0.35 (39%) in optB88-vdW and 0.16 (18%) in RPBE. On average rev-vdW-DF2 put the 7 from the gas 0.56 eV (77%) too low, the 5 splittings on the surface 0.29 eV (31%) too low and the 3 recombinations 0.28 eV (22%) too high. In rev-vdW-DF2, 29 differences between them of over 0.2 eV (0.87 on average) were 58% off, and 86% had the right sign. So rev-vdW-DF2 missed our pass mark (0.2 eV and 25%, with differences under 50% off and 85% right in sign). RPBE met it. Trends between faces are barely tested. No measured case had a halogen, a precursor or a large ligand, or was on Mo or a silicide.", "A random 162 steps were searched again on PET-MAD alone, about three times as hard and from another seed. In rev-vdW-DF2 its top was over 0.1 eV lower (about 14% of a typical barrier) in 24, and that much higher in 11. Only 10 of the lower ones were converged saddles that lead to the products, and those were at most 0.5 eV lower.", "As a test of the program alone, VASP made r²SCAN+rVV10 single points on the same structures for 1099 steps of smaller fragments without spin. Its barriers differed from our DFT code's by a mean 0.004 eV (0.6% of their mean size), and by at most 0.03."], "outcome": "The top is a saddle that was converged on DFT's forces, with a negative curvature along its mode. DFT relaxations from its two sides gave the structures before and after it. Those could stop at 0.05 eV/Å, so either may be a shelf and no true minimum.", "top_above_the_reactants_eV": {"rev-vdW-DF2": 2.13, "r²SCAN+rVV10": 2.26, "optB88-vdW": 2.12, "RPBE": 2.55, "range": "0.43 eV, 19% of their mean size (0.14 eV without RPBE)"}, "top_above_the_free_molecule_eV": {"rev-vdW-DF2": 1.19, "r²SCAN+rVV10": 1.19, "optB88-vdW": 1.21, "RPBE": 2.05, "range": "0.86 eV, 61% of their mean size (0.02 eV without RPBE)", "signs": "agree"}, "reaction_energy_eV": {"rev-vdW-DF2": -0.65, "r²SCAN+rVV10": -0.88, "optB88-vdW": -0.61, "RPBE": 0.11, "range": "0.99 eV, 176% of their mean size (0.27 eV without RPBE)", "signs": "differ, but only by RPBE's"}, "rates": {"about": "By transition-state theory, at kT/h over the highest in free energy of the top and the two sides, with no tunnelling, diffusion or count of equivalent paths. Where two fragments meet, a constant is per site, and is to be multiplied by both coverages. The adsorbate's atoms vibrate harmonically on a rigid slab, with imaginary modes and those under 50 cm⁻¹ raised to that, which understates the entropy of what is loosely bound.", "°C": [200, 300, 400], "forward": {"rev-vdW-DF2_zero_point_change_to_the_top_eV": -0.08, "rev-vdW-DF2_prefactor_over_the_top_at_300_°C_per_s": "9.6e+11", "log10_rate_constant_per_s": {"rev-vdW-DF2": [-9.8, -6.0, -3.3], "r²SCAN+rVV10": [-11.2, -7.1, -4.3], "optB88-vdW": [-9.7, -5.9, -3.2], "RPBE": [-14.3, -9.7, -6.4], "range": [4.6, 3.8, 3.2], "range_without_RPBE": [1.5, 1.2, 1.1]}}, "backward": {"rev-vdW-DF2_zero_point_change_to_the_top_eV": -0.07, "rev-vdW-DF2_prefactor_over_the_top_at_300_°C_per_s": "1.5e+13", "log10_rate_constant_per_s": {"rev-vdW-DF2": [-15.8, -10.7, -7.1], "r²SCAN+rVV10": [-19.6, -13.8, -9.8], "optB88-vdW": [-15.3, -10.3, -6.7], "RPBE": [-12.1, -7.7, -4.5], "range": [7.5, 6.1, 5.3], "range_without_RPBE": [4.3, 3.5, 3.1]}}, "from_the_gas": {"about": "Of an ideal gas that is trapped at every collision, and then either leaves or takes this step, on 15 sites a nm².", "collisions_per_site_and_s_at_10_Pa": [15000.0, 14000.0, 13000.0], "log10_chance_per_collision": {"rev-vdW-DF2": [-16.1, -13.8, -12.2], "r²SCAN+rVV10": [-16.0, -13.8, -12.2], "optB88-vdW": [-16.3, -14.0, -12.4], "RPBE": [-25.2, -21.4, -18.6], "range": [9.2, 7.6, 6.4], "range_without_RPBE": [0.3, 0.2, 0.2]}}}, "in_rev-vdW-DF2": {"apart": {"N2*": "N to 1 Co", "N*": "N to 3 Al and 2 Co"}, "along_the_path": {"before": {"eV_against_the_top_on_the_structures_mesh": -2.13, "parting_N1–N2_Å": 1.12, "bonded": "N to 1 Co"}, "top": {"eV_against_the_top_on_the_structures_mesh": 0.0, "parting_N1–N2_Å": 1.81, "bonded": "N to 2 Al and 2 Co; N to 2 Al and 1 Co"}, "after": {"eV_against_the_top_on_the_structures_mesh": -2.02, "parting_N1–N2_Å": 2.7, "bonded": "N to 3 Al and 2 Co; N to 2 Al and 2 Co"}}, "at_the_top": {"bonds_to_the_slab_Å": {"N1–Co(s)": [1.77, 1.82], "N1–Al(s)": [2.37, 2.37], "N2–Al(s)": [1.87, 1.95], "N2–Co(s)": [1.98]}, "own_bonds_Å": {"N1–N2": 1.81}, "bader_charge_e": -2.22, "bader_charges_e": {"N1": -0.84, "N2": -1.38}, "work_function_eV": {"clean": 5.0, "with_it": 5.23}, "d_band_centre_of_the_bonded_atoms_when_clean_eV": -0.72, "largest_move_of_a_slab_atom_Å": 0.21, "wavenumbers_cm-1": "487i 212 384 461 486 523", "structure_Å": "N1 0.00 0.00 1.02; N2 -0.43 1.76 1.12; Al(s) -1.84 1.14 0.06; Al(s) 1.74 -1.27 0.03; Co(s) 0.86 1.05 -0.19; Co(s) -0.77 -1.13 -0.11; Al(s) 0.00 3.40 0.15"}}, "notes": ["No barrier was sought between the gas and its adsorbed state."], "run_times": ["a search for a fragment's poses with the learned potential PET-MAD (66 atoms): 184 s on 16 vCPUs (AMD EPYC).", "a search for a step's saddles with the learned potential PET-MAD (66 atoms): 969 s on 16 vCPUs (AMD EPYC).", "rev-vdW-DF2 search for a saddle and its ends in our DFT code, with the learned potential PET-MAD choosing the steps, 2 runs (66 atoms): 471 to 593 s each on 16 vCPUs (AMD EPYC).", "rev-vdW-DF2 relaxation of a slab in our DFT code (64 atoms): 17 s on 16 vCPUs (AMD EPYC).", "rev-vdW-DF2 single point on a slab in our DFT code, with a search for lower electronic states, 3 runs (64 to 66 atoms): 11 to 316 s each on 16 vCPUs (AMD EPYC).", "r²SCAN+rVV10 single point on a slab in our DFT code, with a search for lower electronic states, 2 runs (64 to 66 atoms): 62 to 105 s each on 16 vCPUs (AMD EPYC).", "optB88-vdW single point on a slab in our DFT code, with a search for lower electronic states, 2 runs (64 to 66 atoms): 23 to 33 s each on 16 vCPUs (AMD EPYC).", "RPBE single point on a slab in our DFT code, with a search for lower electronic states, 2 runs (64 to 66 atoms): 15 to 28 s each on 16 vCPUs (AMD EPYC).", "searches for saddles and their ends with a learned potential, and not DFT (66 atoms): 16 s on one shared H100.", "rev-vdW-DF2 force constants of an adsorbate by finite differences in our DFT code (66 atoms): 130 s on 16 vCPUs (AMD EPYC)."]}